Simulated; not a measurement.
{"title": "First ligand exchange, on hydroxylated bixbyite In₂O₃(111), with 3.4 bridging OH per nm²: Zr(NMe₂)₄ binds at O–H and loses NMe₂ as HNMe₂", "sort": "first ligand exchange", "process": "Steps of this sort occur in a precursor's half-cycle of atomic layer deposition. These molecules and this surface are one of many combinations that were calculated for comparison, and need not be a working process.", "equation": "O–H* + Zr(NMe₂)₄ → O–Zr(NMe₂)₃* + HNMe₂", "notation": "A star marks what is bound to the surface. NMe₂ is dimethylamido.", "surface": "hydroxylated bixbyite In₂O₃(111), with 3.4 bridging OH per nm²", "molecules": ["Zr(NMe₂)₄, tetrakis(dimethylamido)zirconium (TDMAZ)", "HNMe₂, dimethylamine"], "series": [{"series": "on several surfaces: Zr(NMe₂)₄ binds at X–H and loses NMe₂ as HNMe₂", "what_changes": "the surface", "here": "hydroxylated bixbyite In₂O₃(111), with 3.4 bridging OH per nm²"}, {"series": "on hydroxylated bixbyite In₂O₃(111), with 3.4 bridging OH per nm²: M(NMe₂)₄ binds at O–H and loses NMe₂ as HNMe₂", "what_changes": "the central atom M", "here": "Zr"}, {"series": "on hydroxylated bixbyite In₂O₃(111), with 3.4 bridging OH per nm²: ZrL₄ binds at O–H and loses L as HL", "what_changes": "the ligand L", "here": "NMe₂"}, {"series": "on hydroxylated bixbyite In₂O₃(111), with 3.4 bridging OH per nm²: a precursor of Zr binds at O–H and loses NMe₂ as HNMe₂", "what_changes": "the rest of the precursor", "here": "Zr(NMe₂)₄"}], "method": {"slab": "The slab was cut from the bulk crystal, with 3 trilayers, of which the lowest is held. Water was split on it, at places that were sought with the learned potential PET-MAD and ranked in r²SCAN+rVV10. Its back has the same ending, which is held too. The cell has r²SCAN+rVV10's own lattice constants. For this record DFT relaxed all but the 49 held atoms of the slab's 138 (In₄₈H₁₂O₇₈), in a periodic cell of 14.32 by 14.32 Å at 120° (1.78 nm²) that is 27.5 Å high.", "dft": "Plane-wave PAW DFT in our DFT code, with a cutoff of 540 eV (around which the plane waves fade out), the Γ point alone, Gaussian smearing of 0.01 eV and a dipole correction. Each gas is one molecule in a box, at the same cutoff. Structures were converged on r²SCAN+rVV10's own forces, to 0.03 eV/Å unless a doubt says otherwise, by our optimiser, in which a learned potential only chooses the next point. Each energy is then a single point with a search for lower electronic states, magnetic ones included. The values in HSE06-D3(BJ), rev-vdW-DF2 and RPBE are such single points on r²SCAN+rVV10's structures, and not those methods' own minima or saddles. RPBE has no dispersion term, so can put a state that dispersion binds, as it does a large adsorbed molecule, far too high.", "search": "Paths were searched with the potential PET-MAD (PET-MAD-S 1.6, learned from r²SCAN without spin), with D3(BJ) added. From 28 choices of reacting atoms it relaxed 209 poses with the bonds half made, tried to climb from 32 of them to saddles, and drove the bonds from 20 other starts, and found 42 paths, repeats included. The choices were of these sorts: at an OH bonded to two In, with that group's own hydrogen; at an OH bonded to three In, with that group's own hydrogen; at an OH bonded to three In, with the proton of a neighbour, an OH bonded to three In; at an OH bonded to three In, with the proton of a neighbour, an OH bonded to two In; at an OH bonded to two In, with the proton of a neighbour, an OH bonded to three In; at an O atom bonded to three In, with the proton of a neighbour, an OH bonded to two In; at an OH bonded to two In, with that group's own hydrogen, from a start that also touches an O atom bonded to four In; at an OH bonded to three In, with that group's own hydrogen, from a start that also touches an OH bonded to three In; and 2 more. A second learned potential made 192 further searches for saddles and relaxed 200 poses of the adsorbed gas. The path that is given began as the second potential's proposal. 4 of the lowest paths were then tried in DFT. Each saddle has a negative curvature in DFT, and was followed down on both sides. A lower path, or another reaction altogether, may exist. Any barrier between the gas and the path's start wasn't searched for in DFT.", "zero_point_terms": "They are harmonic, from the vibrations of 15 atoms at and around the reacting bonds, with all the others held. Each is for r²SCAN+rVV10's own states, and needn't suit a method whose value is between others. None is given for a value whose free molecule isn't wholly among those atoms. ", "warnings": "The optimiser's points go through the program's interface for dynamics, which can warn of a trajectory's energy whenever the search jumps to an unrelated structure. A real change of electronic state at a given structure shows against its single point, and is then listed as a doubt."}, "known_errors": ["This sort of step missed our check against measurements. Against 4 measured apparent activation energies, of silanes with silica's OH and of water with Al–CH₃, with zero-point terms added, r²SCAN+rVV10 was off by 0.27 eV on average (31% of their mean size), and too low in 2. On the same structures the error was 0.26 eV (30%) in HSE06-D3(BJ), 0.28 eV (33%) in rev-vdW-DF2, 0.48 eV (56%) in RPBE. Of 5 differences over 0.3 eV between those cases, r²SCAN+rVV10 had the right sign in 3, and was off by 0.45 eV (55%) on average. One reference was measured in supercritical CO₂, and one is our slope through two measured rates. No barrier of a metal precursor, or on a nitride, was checked. As a rough test of energies, one molecule's ligand exchanges in r²SCAN+rVV10 released this share of a whole cycle's measured heat, which includes the film's condensation: 72% for Al₂O₃.", "In 97 random steps of this kind, searched with one potential, a second search with twice the tries found a path more than 0.1 eV lower, or one with no barrier, in 16, where barriers averaged 0.9 eV. Three slower ones hadn't ended, and neither search can find a mechanism that wasn't among its routes.", "On our structures, mostly of non-metals, VASP's single points repeated 133 of r²SCAN+rVV10's barriers to 0.008 eV on average (1% of their mean size), and 159 reaction energies to 0.012 eV (1%). A finer k-mesh moved such values by under 0.01 eV on average (under 1%), and by 0.17 eV at most.", "Energies are electronic ones, extrapolated to no smearing, with no zero-point, thermal or entropy terms and no spin–orbit coupling. They hold for this slab and coverage, and the slab's size wasn't varied for this case."], "doubts": ["Some of these results are doubtful; see the notes after them."], "reacting_bonds": {"site_and_mechanism": "at an OH bonded to two In, with the proton of a neighbour, an OH bonded to three In", "bonds_to_form": ["H134–N141", "Zr139–O130"], "bonds_to_break": ["O128–H134"], "bonds_free_to_break_or_stay": ["Zr139–N141"]}, "outcome": "One saddle was found on the path. The path's largest rise is from the path's end to the products apart.", "values": [{"quantity": "barrier", "definition": "The energy of the saddle less that of the adsorbed complex. The path itself starts 0.06 eV above the latter, and no barrier between those two was calculated.", "eV": {"r²SCAN+rVV10": 0.06, "HSE06-D3(BJ)": 0.09, "rev-vdW-DF2": 0.05, "RPBE": 0.25}, "agreement": "The slab's 3 methods with dispersion span 0.04 eV.", "zero_point_term_to_add_eV": {"r²SCAN+rVV10": -0.08}}, {"quantity": "saddle's energy from the gas", "definition": "The energy of the saddle less that of the reactants apart. It's negative where the saddle lies below the gas's level.", "eV": {"r²SCAN+rVV10": -2.22, "HSE06-D3(BJ)": -2.23, "rev-vdW-DF2": -1.75, "RPBE": 0.65}, "agreement": "The slab's 3 methods with dispersion agree on the sign, and span 0.48 eV, or 22% of r²SCAN+rVV10's value. RPBE, without dispersion, has the opposite sign to r²SCAN+rVV10."}, {"quantity": "reverse barrier", "definition": "The energy of the saddle less that of the path's end.", "eV": {"r²SCAN+rVV10": 0.5, "HSE06-D3(BJ)": 0.45, "rev-vdW-DF2": 0.47, "RPBE": 0.2}, "agreement": "The slab's 3 methods with dispersion span 0.05 eV, or 10% of r²SCAN+rVV10's value.", "zero_point_term_to_add_eV": {"r²SCAN+rVV10": -0.13}}, {"quantity": "largest rise", "definition": "Each method's own largest rise from one state to a later one, between the reactants and the products, among the states that it calculated. In r²SCAN+rVV10 it's from the path's end to the products apart.", "eV": {"r²SCAN+rVV10": 0.77, "HSE06-D3(BJ)": 0.71, "rev-vdW-DF2": 0.7, "RPBE": 0.65}, "agreement": "The slab's 3 methods with dispersion span 0.07 eV, or 9% of r²SCAN+rVV10's value."}, {"quantity": "adsorption energy", "definition": "The energy of the adsorbed complex less that of the reactants apart. It's negative where the gas binds. The value includes a change of the surface's own, in which In109–O130 parted. Only places near the reacting sites were searched.", "eV": {"r²SCAN+rVV10": -2.28, "HSE06-D3(BJ)": -2.33, "rev-vdW-DF2": -1.8, "RPBE": 0.4}, "agreement": "The slab's 3 methods with dispersion agree on the sign, and span 0.53 eV, or 23% of r²SCAN+rVV10's value. RPBE, without dispersion, has the opposite sign to r²SCAN+rVV10."}, {"quantity": "reaction energy", "definition": "The energy of the products apart less that of the reactants apart. It's negative where the step releases energy. The surface after was relaxed from this path's end, and may not be in its lowest form.", "eV": {"r²SCAN+rVV10": -1.95, "HSE06-D3(BJ)": -1.98, "rev-vdW-DF2": -1.52, "RPBE": 0.33}, "agreement": "The slab's 3 methods with dispersion agree on the sign, and span 0.46 eV, or 24% of r²SCAN+rVV10's value. RPBE, without dispersion, has the opposite sign to r²SCAN+rVV10."}, {"quantity": "reaction energy before anything leaves", "definition": "The energy of the path's end less that of the reactants apart.", "eV": {"r²SCAN+rVV10": -2.72, "HSE06-D3(BJ)": -2.68, "rev-vdW-DF2": -2.22, "RPBE": 0.46}, "agreement": "The slab's 3 methods with dispersion agree on the sign, and span 0.50 eV, or 18% of r²SCAN+rVV10's value. RPBE, without dispersion, has the opposite sign to r²SCAN+rVV10."}, {"quantity": "desorption energy of what leaves", "definition": "The energy of the products apart less that of the path's end. It includes the surface's relaxation afterwards, and no barrier to it was searched for.", "eV": {"r²SCAN+rVV10": 0.77, "HSE06-D3(BJ)": 0.71, "rev-vdW-DF2": 0.7, "RPBE": -0.13}, "agreement": "The slab's 3 methods with dispersion agree on the sign, and span 0.07 eV, or 9% of r²SCAN+rVV10's value. RPBE, without dispersion, has the opposite sign to r²SCAN+rVV10."}], "notes": ["DFT's first path had no barrier, and ended on the surface, before anything left, at -2.33 eV from the reactants apart in r²SCAN+rVV10. It then tried the proposed paths whose products the potential put lower. This record gives the second path. The first's last energy is -1.10 eV.", "No rate is given, since the barrier or the vibrations that were calculated don't support one."], "states": {"about": "All of these are r²SCAN+rVV10's, unless a key names another method. An atom's number is its place in the cell, and a bonded neighbour is any atom within about 1.3 times the sum of the covalent radii, which at a saddle can be a mere contact. Energies count from the surface before the step, with any arriving gas far away. An imaginary wavenumber is from DFT's curvature along a direction that the optimiser's model gave, so its size is a lower limit. Stiff vibrations are the harmonic ones above 1300 cm⁻¹, of the atoms around the reacting bonds alone. A slab's gap and edges are those of the whole thin slab at its k-points, surface states and underside included, so they aren't the material's own. Where a molecule has no bound empty level, its LUMO is a state of its box. The dipole is the whole cell's, and is positive where its positive end is on top.", "in_order": [{"state": "the surface before the step", "is": "a minimum", "lengths_Å": {"O128–H134": 0.96}, "stiff_vibrations_per_cm": [3813, 3833], "bonded_neighbours_Å": {"O128": "H134 0.96, In108 2.28, In115 2.31, In105 2.43", "O130": "H138 0.96, In115 2.25, In109 2.29", "H134": "O128 0.96"}, "bader_charges_e": {"O128": -1.26, "O130": -1.25, "H134": 0.57}, "gap_eV": {"r²SCAN+rVV10": 1.77, "HSE06-D3(BJ)": 2.74}, "band_edges_from_the_vacuum_eV": {"r²SCAN+rVV10": {"highest_filled": -5.77, "lowest_empty": -4.0}, "HSE06-D3(BJ)": {"highest_filled": -6.43, "lowest_empty": -3.69}}, "dipole_e_Å": 0.02}, {"state": "the arriving gas", "is": "a molecule of ZrC₈H₂₄N₄", "lengths_Å": {"Zr139–N141": 2.06}, "bonded_neighbours_Å": {"Zr139": "N168 2.06, N150 2.06, N159 2.06, N141 2.06", "N141": "C142 1.44, C140 1.45, Zr139 2.06"}, "bader_charges_e": {"Zr139": 2.36, "N141": -1.26}, "homo_lumo_gap_eV": {"r²SCAN+rVV10": 4.14, "HSE06-D3(BJ)": 4.75}}, {"state": "the adsorbed complex", "is": "a minimum off the path, the lowest that was found with the gas whole, which may lie at another site", "energy_eV": -2.28, "lengths_Å": {"Zr139–N141": 2.11, "Zr139–O130": 2.23, "N150–In104": 2.34}, "stiff_vibrations_per_cm": [3095, 3746], "bonded_neighbours_Å": {"In104": "O99 2.14, O119 2.15, O101 2.23, O96 2.24, O80 2.33, N150 2.34", "O130": "H138 0.97, In115 2.22, Zr139 2.23", "Zr139": "N168 2.07, N159 2.10, N141 2.11, N150 2.26, O130 2.23", "N141": "C142 1.45, C140 1.46, Zr139 2.11", "N150": "C151 1.47, C149 1.47, Zr139 2.26, In104 2.34"}, "bader_charges_e": {"In104": 1.91, "O130": -1.28, "Zr139": 2.43, "N141": -1.26, "N150": -1.2, "sum over the atoms from the gas": 0.12}, "gap_eV": {"r²SCAN+rVV10": 0.64, "HSE06-D3(BJ)": 1.49}, "dipole_e_Å": 0.05, "other_bonds_since_the_reactants": "In104–N150 formed, and In109–O130 parted"}, {"state": "the path's start", "is": "a minimum", "energy_eV": -2.23, "lengths_Å": {"H134–N141": 1.56, "Zr139–O130": 2.18, "O128–H134": 1.04, "Zr139–N141": 2.19}, "other_bonds_since_the_reactants": "In104–N150 formed, and In109–O130 parted"}, {"state": "the saddle", "is": "a saddle", "energy_eV": -2.22, "lengths_Å": {"H134–N141": 1.41, "Zr139–O130": 2.19, "O128–H134": 1.11, "Zr139–N141": 2.23}, "angles_deg": {"O128–H134–N141": 178, "Zr139–N141–H134": 100, "N141–Zr139–O130": 81}, "imaginary_wavenumber_per_cm": 112, "stiff_vibrations_per_cm": [1399, 1484, 3797], "bonded_neighbours_Å": {"O128": "H134 1.11, In108 2.16, In115 2.26, In105 2.28", "O130": "H138 0.96, Zr139 2.19, In115 2.22", "H134": "O128 1.11", "Zr139": "N168 2.04, N159 2.07, N141 2.23, N150 2.32, O130 2.19", "N141": "C140 1.46, C142 1.46, Zr139 2.23"}, "bader_charges_e": {"O128": -1.29, "O130": -1.26, "H134": 0.58, "Zr139": 2.48, "N141": -1.23}, "gap_eV": {"r²SCAN+rVV10": 1.03, "HSE06-D3(BJ)": 1.88}, "dipole_e_Å": 0.28, "other_bonds_since_the_reactants": "In104–N150 formed, and In109–O130 parted"}, {"state": "the path's end", "is": "a minimum", "energy_eV": -2.72, "lengths_Å": {"H134–N141": 1.05, "Zr139–O130": 2.24, "O128–H134": 1.6, "Zr139–N141": 2.39}, "stiff_vibrations_per_cm": [1357, 1571, 2788, 3812], "bonded_neighbours_Å": {"O128": "In108 2.09, In115 2.18, In105 2.19", "O130": "H138 0.96, Zr139 2.24, In115 2.26", "H134": "N141 1.05", "Zr139": "N159 2.09, N168 2.12, N150 2.31, N141 2.39, O119 2.23, O130 2.24", "N141": "H134 1.05, C142 1.47, C140 1.47, Zr139 2.39"}, "bader_charges_e": {"O128": -1.28, "O130": -1.27, "H134": 0.49, "Zr139": 2.52, "N141": -1.19}, "gap_eV": {"r²SCAN+rVV10": 0.69, "HSE06-D3(BJ)": 1.51}, "dipole_e_Å": 0.01, "other_bonds_since_the_reactants": "In104–N150 and O119–Zr139 formed, and In109–O130 parted"}, {"state": "the surface after the step", "is": "a minimum", "lengths_Å": {"Zr139–O130": 2.19}, "stiff_vibrations_per_cm": [3862], "bonded_neighbours_Å": {"O128": "Zr139 2.20, In105 2.24, In108 2.30, In115 2.36", "O130": "H138 0.96, In115 2.12, Zr139 2.19", "Zr139": "N159 2.07, N168 2.09, N150 2.29, O130 2.19, O128 2.20, O119 2.63"}, "bader_charges_e": {"O128": -1.32, "O130": -1.27, "Zr139": 2.48}, "gap_eV": {"r²SCAN+rVV10": 0.28, "HSE06-D3(BJ)": 1.07}, "band_edges_from_the_vacuum_eV": {"r²SCAN+rVV10": {"highest_filled": -4.44, "lowest_empty": -4.15}, "HSE06-D3(BJ)": {"highest_filled": -4.99, "lowest_empty": -3.92}}, "dipole_e_Å": -0.18, "other_bonds_since_the_reactants": "In104–N150, O119–Zr139 and O128–Zr139 formed, and In109–O130 parted"}, {"state": "the leaving gas", "is": "a molecule of C₂H₇N", "lengths_Å": {"H134–N141": 1.01}, "stiff_vibrations_per_cm": [1477, 3516], "bonded_neighbours_Å": {"H134": "N141 1.01", "N141": "H134 1.01, C140 1.45, C142 1.45"}, "bader_charges_e": {"H134": 0.34, "N141": -1.03}, "homo_lumo_gap_eV": {"r²SCAN+rVV10": 5.15, "HSE06-D3(BJ)": 5.61}}]}, "structures": {"about": "Positions in Å of the reacting groups and the atoms that hold them, with the vacuum along +z. The slab is periodic in its plane, so two bonded atoms may be printed a cell apart. The minima and saddles are r²SCAN+rVV10's.", "the path's start": "In104 2.04 9.13 14.17; In105 5.39 9.42 14.09; In108 7.17 12.37 14.20; In115 3.80 12.56 14.41; O119 3.86 8.13 14.77; O128 5.56 11.39 15.27; O130 2.87 11.78 16.27; H134 5.45 11.24 16.30; H138 2.13 12.34 16.51; Zr139 3.22 10.17 17.70; C140 6.40 10.34 18.23; N141 5.21 11.07 17.83; C142 5.35 12.47 18.18; H143 6.34 9.30 17.91; H144 7.30 10.77 17.77; H145 6.56 10.37 19.32; H146 4.56 13.07 17.74; H147 6.32 12.87 17.81; H148 5.35 12.63 19.27; C149 1.27 7.78 16.84; N150 1.51 9.17 16.43; C151 0.28 9.90 16.73; H152 0.37 7.37 16.35; H153 2.10 7.14 16.59; H154 1.09 7.71 17.92; H155 0.35 10.95 16.44; H156 0.03 9.86 17.80; H157 -0.59 9.47 16.20; C158 4.43 7.12 17.82; N159 3.93 8.36 18.37; C160 4.19 8.42 19.80; H161 4.39 7.16 16.73; H162 3.87 6.25 18.18; H163 5.48 6.96 18.10; H164 3.94 9.41 20.22; H165 3.62 7.67 20.36; H166 5.26 8.25 20.02; C167 1.85 12.44 19.35; N168 2.10 11.02 19.19; C169 1.37 10.23 20.16; H170 2.45 13.03 18.66; H171 0.79 12.68 19.18; H172 2.09 12.77 20.37; H173 1.51 9.16 19.98; H174 1.70 10.45 21.19; H175 0.30 10.44 20.11", "the saddle": "In104 2.04 9.12 14.15; In105 5.39 9.44 14.09; In108 7.16 12.37 14.20; In115 3.80 12.55 14.42; O119 3.85 8.15 14.81; O128 5.56 11.39 15.25; O130 2.88 11.75 16.28; H134 5.44 11.18 16.33; H138 2.12 12.30 16.50; Zr139 3.18 10.08 17.66; C140 6.38 10.13 18.10; N141 5.23 10.94 17.70; C142 5.38 12.30 18.21; H143 6.34 9.15 17.62; H144 7.32 10.62 17.79; H145 6.43 10.00 19.19; H146 4.62 12.96 17.78; H147 6.37 12.71 17.92; H148 5.32 12.36 19.30; C149 1.21 7.75 16.82; N150 1.47 9.13 16.42; C151 0.26 9.89 16.72; H152 0.30 7.36 16.32; H153 2.03 7.10 16.56; H154 1.02 7.67 17.90; H155 0.34 10.93 16.44; H156 0.01 9.84 17.79; H157 -0.62 9.47 16.20; C158 4.39 7.10 17.85; N159 3.87 8.30 18.46; C160 4.09 8.28 19.90; H161 4.37 7.18 16.77; H162 3.81 6.21 18.16; H163 5.43 6.92 18.15; H164 3.83 9.24 20.36; H165 3.51 7.49 20.39; H166 5.15 8.09 20.12; C167 1.93 12.41 19.33; N168 2.15 10.99 19.17; C169 1.36 10.21 20.10; H170 2.57 12.99 18.67; H171 0.88 12.68 19.13; H172 2.15 12.73 20.36; H173 1.46 9.14 19.91; H174 1.67 10.40 21.14; H175 0.29 10.47 20.03", "the path's end": "In104 1.96 9.14 14.13; In105 5.37 9.52 14.12; In108 7.13 12.36 14.19; In115 3.81 12.49 14.49; O119 3.77 8.36 15.22; O128 5.56 11.41 15.20; O130 2.92 11.31 16.20; H134 5.54 10.84 16.70; H138 2.21 11.77 16.65; Zr139 3.29 9.32 17.17; C140 6.50 9.53 17.95; N141 5.37 10.41 17.64; C142 5.30 11.53 18.58; H143 6.57 8.74 17.20; H144 7.44 10.10 17.94; H145 6.38 9.09 18.94; H146 4.61 12.28 18.21; H147 6.29 12.00 18.70; H148 4.96 11.19 19.56; C149 0.80 7.52 16.66; N150 1.20 8.87 16.28; C151 0.12 9.76 16.68; H152 -0.16 7.23 16.18; H153 1.55 6.78 16.39; H154 0.60 7.45 17.74; H155 0.32 10.80 16.40; H156 -0.06 9.73 17.76; H157 -0.84 9.47 16.21; C158 4.38 6.45 17.84; N159 3.94 7.73 18.35; C160 4.23 7.78 19.77; H161 4.32 6.41 16.75; H162 3.79 5.61 18.26; H163 5.43 6.25 18.09; H164 4.05 8.77 20.18; H165 3.61 7.06 20.34; H166 5.27 7.50 19.97; C167 1.95 11.53 19.12; N168 2.28 10.14 18.85; C169 1.55 9.32 19.79; H170 2.52 12.22 18.50; H171 0.88 11.74 18.96; H172 2.16 11.79 20.17; H173 1.69 8.26 19.59; H174 1.87 9.52 20.83; H175 0.47 9.53 19.77"}, "notes_on_the_results": {"doubts": ["One of the potential's lowest adsorbed complexes reacted as DFT relaxed it, by this step or another, so there may be a way with no barrier, or a deeper well before the saddle."]}, "run_times": ["search for the step's paths with the learned potential PET-MAD and D3(BJ) (175 atoms): 9,134 s on 16 vCPUs (AMD EPYC).", "first guesses at the step's saddles with the learned potential PET-MAD and D3(BJ) (175 atoms): 1,064 s on 16 vCPUs (AMD EPYC).", "searches for saddles and their ends with a learned potential, and not DFT, 3 runs (175 atoms): 30 to 406 s each on one shared H100.", "turning groups about their bonds, with no energies: 5 s on 4 vCPUs (AMD EPYC).", "relaxations with a learned potential, and not DFT, 2 runs (165 to 175 atoms): 30 to 40 s each on one shared H100.", "checks of the proposed structures with the learned potential PET-MAD and D3(BJ), 2 runs (175 atoms): 87 to 704 s each on 8 vCPUs (AMD EPYC, Intel Xeon).", "r²SCAN+rVV10 relaxation in our DFT code, with the learned potential PET-MAD choosing the steps, 14 runs (138 to 175 atoms): 40 to 2,563 s each on 16 vCPUs (AMD EPYC, Intel Xeon).", "r²SCAN+rVV10 single point in our DFT code, with a search for lower electronic states, 19 runs (138 to 175 atoms): 74 to 391 s each on 16 vCPUs (AMD EPYC, AMD EPYC 9755, Intel Xeon, Intel Xeon 6975P-C).", "r²SCAN+rVV10 relaxation of a molecule in our DFT code, with the learned potential PET-MAD choosing the steps (37 atoms): 56 s on 16 vCPUs (AMD EPYC).", "r²SCAN+rVV10 single point of a molecule in our DFT code, with a search for lower electronic states (37 atoms): 48 s on 16 vCPUs (AMD EPYC).", "r²SCAN+rVV10 search for saddles and their ends in our DFT code, with the learned potential PET-MAD choosing the steps, 2 runs (175 atoms): 968 to 3,809 s each on 16 vCPUs (AMD EPYC, Intel Xeon).", "search for the lowest product with the learned potential PET-MAD and D3(BJ) (175 atoms): 1,227 s on 16 vCPUs (AMD EPYC).", "r²SCAN+rVV10 relaxation of a molecule in our DFT code, with the learned potential PET-MAD choosing the steps, 4 runs (10 atoms): 24 to 187 s each on 8 vCPUs (AMD EPYC, Intel Xeon).", "r²SCAN+rVV10 single point of a molecule in our DFT code, with a search for lower electronic states, 4 runs (10 atoms): 23 to 82 s each on 8 vCPUs (AMD EPYC, Intel Xeon).", "rev-vdW-DF2 single point of a molecule in our DFT code, with a search for lower electronic states (37 atoms): 21 s on 16 vCPUs (AMD EPYC).", "RPBE single point of a molecule in our DFT code, with a search for lower electronic states (37 atoms): 14 s on 16 vCPUs (AMD EPYC).", "HSE06-D3(BJ) single point of a molecule in our DFT code, with a search for lower electronic states (37 atoms): 14 s on one H200.", "rev-vdW-DF2 single point of a molecule in our DFT code, with a search for lower electronic states, 2 runs (10 atoms): 12 to 27 s each on 8 vCPUs (AMD EPYC).", "RPBE single point of a molecule in our DFT code, with a search for lower electronic states, 2 runs (10 atoms): 9 to 12 s each on 8 vCPUs (AMD EPYC).", "HSE06-D3(BJ) single point of a molecule in our DFT code, with a search for lower electronic states, 2 runs (10 atoms): 18 to 25 s each on 8 vCPUs (AMD EPYC).", "rev-vdW-DF2 single point in our DFT code, with a search for lower electronic states, 2 runs (138 atoms): 68 to 73 s each on 16 vCPUs (AMD EPYC).", "RPBE single point in our DFT code, with a search for lower electronic states, 2 runs (138 atoms): 53 to 128 s each on 16 vCPUs (AMD EPYC, Intel Xeon).", "HSE06-D3(BJ) single point in our DFT code, with a search for lower electronic states, 2 runs (138 atoms): 16 to 20 s each on one H200.", "rev-vdW-DF2 single points on 3 structures in our DFT code, with a search for lower electronic states (175 atoms): 332 s on 16 vCPUs (AMD EPYC).", "RPBE single points on 3 structures in our DFT code, with a search for lower electronic states (175 atoms): 164 s on 16 vCPUs (AMD EPYC).", "HSE06-D3(BJ) single points on 3 structures in our DFT code, with a search for lower electronic states (175 atoms): 60 s on one H100.", "r²SCAN+rVV10 force constants by finite differences in our DFT code, 11 runs (37 to 175 atoms): 471 to 2,084 s each on 16 vCPUs (AMD EPYC, Intel Xeon).", "r²SCAN+rVV10 force constants by finite differences in our DFT code, 2 runs (10 atoms): 112 to 159 s each on 8 vCPUs (AMD EPYC, Intel Xeon).", "rev-vdW-DF2 single points on 4 structures in our DFT code, with a search for lower electronic states (175 atoms): 416 s on 16 vCPUs (AMD EPYC).", "RPBE single points on 4 structures in our DFT code, with a search for lower electronic states (175 atoms): 788 s on 16 vCPUs (Intel Xeon).", "HSE06-D3(BJ) single points on 4 structures in our DFT code, with a search for lower electronic states (175 atoms): 89 s on one H100."]}